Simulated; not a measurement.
{"formula": "Ga2Al4O8(O2)", "space_group": "Pnnm", "property": "phonon spectrum", "method": {"name": "harmonic phonons by finite displacements in r²SCAN", "program": "Our DFT code for the forces and phonopy 4.13 for the interpolation, with our own scripts for the force constants and sums", "known_error": "In our tests of r²SCAN, 11 of 136 crystals with a measured structure had an imaginary mode, and in 7 crystals whose lowest mode was at 20i to 73i cm⁻¹, VASP's lay within 9 cm⁻¹ of it."}, "notes": ["The force constants are from frozen waves at 8 distinct wavevectors, on a superlattice that is at least 11 Å across.", "The LO–TO splitting is from Born charges and ε∞ found by perturbation theory in our DFT code with r²SCAN.", "The zone's boundary is listed only where a wave doubles the cell.", "The dispersion's lines are in the reciprocal axes of the conventional cell, and run from Γ up to the wave that doubles the primitive cell. A point with * is interpolated, which is least sure for the lowest branches, and can make a real mode imaginary. At ζ = 0 the longitudinal modes have their shift for that direction. Only the lowest and the highest modes are listed, and … stands for the rest.", "A negative frequency is an imaginary one.", "Wavevectors q are in the reciprocal axes of the conventional cell.", "The remaining notes are on the crystal's structure and ground state.", "The gap in r²SCAN is typically 20 to 30% too narrow, by our tests."], "caution": "Some of these results are doubtful; see the notes after them.", "values": {"has_imaginary_modes": true, "most_imaginary_frequency_cm-1": -40, "most_imaginary_at": "Γ", "highest_frequency_cm-1": 961, "optical_frequencies_at_gamma_cm-1": [-40, 99, 108, 118, 125, 127, 131, 133, 146, 146, 167, 180, 199, 201, 201, 206, 215, 219, 234, 238, 242, 248, 249, 257, 268, 276, 278, 282, 291, 299, 307, 309, 316, 326, 330, 338, 341, 359, 367, 376, 382, 386, 392, 397, 423, 429, 430, 449, 458, 461, 472, 483, 483, 492, 498, 508, 521, 523, 532, 535, 545, 556, 563, 594, 609, 629, 642, 648, 664, 669, 670, 682, 682, 702, 702, 736, 748, 779, 782, 822, 832, 836, 838, 839, 840, 848, 856, 860, 865, 877, 921, 948, 961], "frequencies_at_zone_boundary_cm-1": {"q = (0, 0, 1/2)": [34, 34, 99, 99, 108, 108, 122, 122, 146, 146, 155, 155, 180, 180, 199, 199, 209, 209, 225, 225, 229, 229, 233, 233, 240, 240, 266, 266, 292, 292, 292, 292, 322, 322, 325, 325, 339, 339, 357, 357, 386, 386, 395, 395, 406, 406, 418, 418, 424, 424, 446, 446, 460, 460, 461, 461, 476, 476, 490, 490, 510, 510, 522, 522, 590, 590, 597, 597, 639, 639, 654, 654, 662, 662, 696, 696, 703, 703, 742, 742, 765, 765, 827, 827, 839, 839, 848, 848, 870, 870, 886, 886, 936, 936, 954, 954], "q = (0, 1/2, 0)": [38, 38, 79, 79, 92, 92, 112, 112, 145, 145, 153, 153, 154, 154, 175, 175, 209, 209, 211, 211, 221, 221, 236, 236, 241, 241, 254, 254, 268, 268, 293, 293, 297, 297, 322, 322, 329, 329, 337, 337, 370, 370, 377, 377, 401, 401, 407, 407, 434, 434, 458, 458, 462, 462, 486, 486, 504, 504, 526, 526, 539, 539, 540, 540, 544, 544, 615, 615, 645, 645, 661, 661, 677, 677, 682, 682, 703, 703, 744, 744, 800, 800, 829, 829, 837, 837, 840, 840, 851, 851, 870, 870, 910, 910, 949, 949], "q = (1/2, 1/2, 1/2)": [56, 56, 102, 102, 131, 131, 145, 145, 164, 164, 165, 165, 175, 175, 201, 201, 203, 203, 205, 205, 218, 218, 239, 239, 242, 242, 253, 253, 266, 266, 292, 292, 297, 297, 345, 345, 368, 368, 370, 370, 382, 382, 404, 404, 404, 404, 411, 411, 419, 419, 449, 449, 456, 456, 461, 461, 466, 466, 484, 484, 532, 532, 541, 541, 541, 541, 591, 591, 639, 639, 663, 663, 680, 680, 694, 694, 703, 703, 751, 751, 770, 770, 809, 809, 843, 843, 844, 844, 871, 871, 897, 897, 926, 926, 947, 947], "q = (0, 1/2, 1/2)": [58, 58, 97, 97, 110, 110, 126, 126, 157, 157, 168, 168, 184, 184, 195, 195, 197, 197, 216, 216, 221, 221, 246, 246, 248, 248, 267, 267, 267, 267, 298, 298, 309, 309, 326, 326, 346, 346, 361, 361, 372, 372, 396, 396, 397, 397, 417, 417, 444, 444, 453, 453, 459, 459, 466, 466, 468, 468, 501, 501, 502, 502, 544, 544, 552, 552, 596, 596, 639, 639, 660, 660, 685, 685, 686, 686, 700, 700, 740, 740, 774, 774, 823, 823, 832, 832, 847, 847, 869, 869, 902, 902, 926, 926, 947, 947], "q = (1/2, 0, 1/2)": [59, 59, 82, 82, 124, 124, 135, 135, 158, 158, 165, 165, 180, 180, 196, 196, 201, 201, 217, 217, 222, 222, 239, 239, 240, 240, 261, 261, 295, 295, 297, 297, 306, 306, 329, 329, 356, 356, 359, 359, 367, 367, 370, 370, 413, 413, 415, 415, 432, 432, 448, 448, 466, 466, 476, 476, 479, 479, 484, 484, 505, 505, 546, 546, 556, 556, 599, 599, 633, 633, 646, 646, 687, 687, 691, 691, 701, 701, 748, 748, 770, 770, 827, 827, 837, 837, 844, 844, 870, 870, 889, 889, 930, 930, 953, 953], "q = (1/2, 0, 0)": [59, 59, 89, 89, 89, 89, 128, 128, 135, 135, 149, 149, 150, 150, 169, 169, 196, 196, 209, 209, 226, 226, 242, 242, 244, 244, 267, 267, 276, 276, 290, 290, 295, 295, 316, 316, 325, 325, 337, 337, 371, 371, 373, 373, 397, 397, 408, 408, 440, 440, 449, 449, 457, 457, 486, 486, 504, 504, 533, 533, 537, 537, 539, 539, 553, 553, 610, 610, 644, 644, 646, 646, 677, 677, 694, 694, 707, 707, 747, 747, 790, 790, 832, 832, 838, 838, 839, 839, 852, 852, 870, 870, 916, 916, 954, 954], "q = (1/2, 1/2, 0)": [66, 66, 101, 101, 105, 105, 109, 109, 119, 119, 149, 149, 153, 153, 177, 177, 203, 203, 215, 215, 234, 234, 237, 237, 243, 243, 251, 251, 263, 263, 286, 286, 292, 292, 330, 330, 339, 339, 347, 347, 359, 359, 387, 387, 389, 389, 406, 406, 417, 417, 464, 464, 466, 466, 484, 484, 497, 497, 527, 527, 535, 535, 536, 536, 556, 556, 596, 596, 646, 646, 667, 667, 676, 676, 694, 694, 695, 695, 747, 747, 802, 802, 811, 811, 838, 838, 839, 839, 867, 867, 871, 871, 911, 911, 947, 947]}, "dispersion_cm-1": {"(ζ, 0, 0)": {"ζ = 0": [-40, 0, 0, 0, 99, 108, 118, 125, 130, 131, 133, 146, 146, 167, 179, 199, 201, "…", 877, 909, 921, 948, 961], "ζ = 1/4*": [-20, 48, 49, 84, 90, 113, 115, 118, 127, 128, 147, 148, 152, 155, 173, "…", 875, 911, 920, 950, 959], "ζ = 1/2": [59, 59, 89, 89, 89, 89, 128, 128, 135, 135, 149, 149, 150, 150, 169, 169, 196, 196, 209, 209, 226, 226, 242, 242, 244, 244, 267, 267, 277, 277, 290, 290, "…", 839, 839, 852, 852, 870, 870, 916, 916, 954, 954]}, "(0, ζ, 0)": {"ζ = 0": [-40, 0, 0, 0, 99, 108, 118, 125, 127, 131, 135, 146, 146, 167, 180, 199, 201, "…", 866, 877, 921, 948, 961], "ζ = 1/4*": [-26, 35, 44, 84, 89, 100, 106, 117, 130, 133, 148, 148, 150, 163, 180, "…", 875, 888, 920, 948, 956], "ζ = 1/2": [38, 38, 79, 79, 92, 92, 112, 112, 145, 145, 153, 153, 154, 154, 175, 175, 209, 209, 211, 211, 221, 221, 236, 236, 241, 241, 254, 254, 268, 268, "…", 840, 840, 851, 851, 870, 870, 910, 910, 949, 949]}, "(0, 0, ζ)": {"ζ = 0": [-40, 0, 0, 0, 99, 108, 118, 126, 127, 131, 133, 146, 146, 167, 179, 199, 201, "…", 877, 921, 948, 952, 961], "ζ = 1/12*": [-40, 17, 22, 42, 98, 109, 117, 125, 127, 131, 137, 148, 150, 168, 179, "…", 877, 921, 947, 952, 961], "ζ = 1/4*": [-35, 45, 60, 97, 99, 113, 120, 122, 122, 150, 152, 159, 162, 176, 178, "…", 877, 924, 945, 952, 958], "ζ = 1/2": [34, 34, 99, 99, 108, 108, 122, 122, 146, 146, 155, 155, 180, 180, 199, 199, 209, 209, 225, 225, 229, 229, 233, 233, 240, 240, 266, 266, 292, 292, "…", 848, 848, 870, 870, 886, 886, 936, 936, 954, 954]}}, "density_of_states": {"bin_width_cm-1": 50, "percent_of_modes": [1, 3, 6, 7, 9, 8, 6, 6, 6, 8, 6, 3, 3, 6, 4, 2, 6, 4, 3, 1], "percent_imaginary": 0.2}, "mean_frequency_cm-1": null, "zero_point_energy_meV_per_atom": null, "vibrational_entropy_J_per_K_mol_atoms": null, "isochoric_heat_capacity_J_per_K_mol_atoms": null}, "structure": {"cell": {"a": 7.838, "b": 8.345, "c": 5.875}, "sites": [["Ga", "4g", 0.1984, 0.2794, 0], ["Al", "4e", 0, 0, 0.2493], ["Al", "4g", 0.2073, 0.7004, 0], ["O", "4g", 0.006, 0.5869, 0], ["O", "4g", 0.1019, 0.8844, 0], ["O", "4g", 0.3821, 0.4057, 0], ["O", "8h", 0.1757, 0.1609, 0.2556]], "relaxed_in": "r²SCAN", "starting_structure": "a calculated one from the Alexandria database"}, "ground_state": {"method": "r²SCAN", "program": "our DFT code", "energy_above_hull_meV_per_atom": 111, "magnetic_order": "none"}, "notes_on_the_results": {"notes": ["There are imaginary modes at 1 of the 8 wavevectors that were calculated. The lowest calculated mode is 40i cm⁻¹ at Γ. It has 98% of its kinetic energy on O, and moves the atoms mostly along c. O moves furthest. So the crystal would distort at 0 K, unless zero-point motion prevents it. Heat can make such a structure stable, which harmonic phonons can't show.", "The optical frequencies at Γ are without the shift of the longitudinal modes, which takes none above the highest.", "The sums over the modes don't count as values, since they need every mode to be real. With every imaginary mode, which is 0.2% of all, taken as a real one of the same size, the sums over the zone give a mean frequency of 457 cm⁻¹, a zero-point energy of 84.9 meV per atom, and at 298 K an entropy of 15.3 and a heat capacity of 16.7 J/(K·mol of atoms). The lowest gap in the spectrum runs from 714 to 736 cm⁻¹."]}, "run_times": {"this_property": ["Our DFT code, r²SCAN single point (32 atoms, 32 k-points): 25 s on 4 vCPUs (AMD EPYC).", "Our DFT code, r²SCAN single point, 126 runs: from 12 s (32 atoms, 32 k-points) to 55 s (64 atoms, 16 k-points) on 16 vCPUs (AMD EPYC), summing to 46 min.", "Our DFT code, r²SCAN DFPT permittivity and Born charges with their ground state (32 atoms, 24 k-points, further k-points of its own for the field's response): 20 s on 16 vCPUs (AMD EPYC).", "phonopy, phonon spectrum and thermal properties from given force constants (32 atoms): 17 s on 4 vCPUs (Intel Xeon).", "phonopy, phonon density of states from given force constants (32 atoms): 3 s on 4 vCPUs (Intel Xeon).", "phonopy, phonon dispersion from given force constants (32 atoms): 2 s on 4 vCPUs (Intel Xeon).", "Together these used 12 vCPU-hours."]}}